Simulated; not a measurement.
{"formula": "Rb2CoF5", "space_group": "Pmmm", "property": "refractive index and optical absorption", "method": {"name": "r²SCAN+U by independent particles, moved to HSE06's gap, without excitons, local fields, phonons or spin–orbit coupling", "program": "dft", "known_error": "We have no test on magnets, and in our tests on 54 other crystals with direct gaps over 1.2 eV, it missed the refractive index measured below the gap by 3% on average."}, "notes": ["In a magnet one shift for all transitions is crude, and those within an ion's own shell, which colour many such crystals, are missing.", "The onsets share the error of HSE06's gap. In our tests on 44 magnetic insulators of 3d metals, HSE06 missed the measured gap, mostly an edge of absorption, by 0.7 eV on average, and was usually too wide.", "The remaining notes are on the crystal's structure and ground state.", "In our tests on five chlorides and bromides, the gap in r²SCAN with a U was up to 1.5 eV too narrow. We have tested no fluoride, whose gap may be several eV too narrow.", "r²SCAN+U can choose the wrong magnetic order, or give one to a crystal that really has none.", "With a U, an order of the d orbitals can distort a crystal far more than it really does."], "values": {"refractive_index_at_long_wavelengths": 1.46, "electronic_permittivity": 2.14, "refractive_index_at_589_nm": 1.48, "refractive_index_at_589_nm_by_polarisation": {"along a": 1.46, "along b": 1.49, "along c": 1.49}, "birefringence_at_long_wavelengths": 0.024, "birefringence_at_589_nm": 0.028, "abbe_number": 38, "onset_of_direct_absorption_at_1_per_μm_eV": 4.79, "onset_above_band_gap_eV": 0.69, "onset_of_direct_absorption_at_10_per_μm_eV": 4.83, "direct_absorption_at_589_nm_per_μm": 0, "efficiency_of_an_ideal_solar_cell_0.5_μm_thick_by_direct_absorption_percent": 0.0}, "structure": {"cell": {"a": 3.946, "b": 6.106, "c": 6.199}, "sites": [["Rb", "1a", 0, 0, 0], ["Rb", "1g", 0, 0.5, 0.5], ["Co", "1d", 0.5, 0, 0.5], ["F", "1c", 0, 0, 0.5], ["F", "4v", 0.5, 0.2156, 0.2813]], "relaxed_in": "r²SCAN+U (U = 2.3 eV on Co)", "starting_structure": "a calculated one from the Alexandria database"}, "ground_state": {"method": "r²SCAN+U", "program": "dft", "energy_above_hull_meV_per_atom": 0, "magnetic_order": "antiferromagnetic"}, "notes_on_the_results": {"notes": ["Every transition is moved up by 1.68 eV, which makes the least direct gap 4.11 eV, as in HSE06. That is also its band gap, to within 0.02 eV.", "The transition across r²SCAN+U's least direct gap is forbidden or nearly so: its Kane energy 2|p|²/m is under 0.01 eV. The first transition at that point whose mean Kane energy is 1 eV or more lies 2.78 eV higher.", "Direct absorption that is under 1 per μm, but can still matter in a thick piece, begins at the least direct gap of 4.11 eV.", "Some polarisation reaches 1 per μm at 4.78 eV, and at 5.15 eV all of them do, a spread of 0.37 eV. By axis, it is first reached at 4.78 eV along a, 5.15 eV along b and 4.88 eV along c.", "Up to 11 eV, the mean ε₂, smoothed by 0.1 eV, has 8 peaks, of which the lowest in energy and the most prominent are 0.56 at 4.9 eV, 1.4 at 5.3 eV, 1.4 at 6.8 eV and 1.4 at 8.1 eV.", "The remaining notes are on the crystal's structure and ground state.", "The crystal's structure is within 0.1 Å of space group P4/mmm.", "The crystal's relaxation began in space group P4/mmm with 8 atoms in the primitive cell, and didn't keep that symmetry."]}, "run_times": {"this_property": ["HSE06 single point with band energies (16 atoms, 3×3×3 k-mesh, bands at 6 k-points, spin-polarised): 36 s on 16 vCPUs (Intel Xeon).", "r²SCAN+U single point with independent-particle optics (16 atoms, 5×5×5 k-mesh, 139 bands, k·p interpolation between the k-points, spin-polarised): 41 s on 16 vCPUs (AMD EPYC).", "r²SCAN+U single point with independent-particle optics (16 atoms, 5×5×5 k-mesh, 1 k-point for the optics, 36 empty bands, spin-polarised): 13 s on 16 vCPUs (Intel Xeon).", "Together these used 24 vCPU-minutes."]}}